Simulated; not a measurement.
{"formula": "Sr3La4O9", "space_group": "R3", "property": "second-order optical susceptibility", "method": {"name": "r²SCAN perturbation theory to third order, for the electrons at low frequency with the ions held", "program": "The DFT code, with our own scripts for the figures over directions", "known_error": "In our tests on 17 crystals with gaps over 1.5 eV in r²SCAN, a main entry was typically 15% from the one measured with infrared light and at worst 3 times it, in NaNO₂, and small entries were far rougher."}, "notes": ["The response has local fields but no excitons, and keeps r²SCAN's own gap, which is about 3.5 eV on its k-mesh, though a mesh can miss the band edges.", "d is half of χ⁽²⁾, in Voigt's notation with x along a and z along c. Symmetry, and Kleinman's at low frequency, gives the entries that aren't listed, and all change sign in the inverted crystal.", "A powder's d is Kurtz and Perry's root mean square over orientations, which ignores phase matching. The largest d is a size, without its sign.", "Miller's ratio is the powder's d over the cube of the mean linear susceptibility.", "The remaining notes are on the crystal's structure and ground state.", "The gap in r²SCAN is typically 20 to 30% too narrow, by our tests."], "values": {"powder_d_pm_per_V": 2.21, "largest_d_with_pump_and_harmonic_polarised_alike_pm_per_V": 3.17, "light_polarised_for_that_d": "at θ = 85° from z and φ = −2° from x", "d_pm_per_V": {"d11": -3.11, "d33": 1.16, "d22": -0.36, "d31": -0.3}, "refractive_indices_for_light_polarised": {"across c": 1.951, "along c": 1.94}, "miller_ratio_pm_per_V": 0.102}, "structure": {"cell": {"a": 6.197, "c": 26.864}, "sites": [["Sr", "3a", 0, 0, 0], ["Sr", "3a", 0, 0, 0.1804], ["Sr", "3a", 0, 0, 0.5676], ["La", "3a", 0, 0, 0.3085], ["La", "3a", 0, 0, 0.4365], ["La", "3a", 0, 0, 0.7412], ["La", "3a", 0, 0, 0.8727], ["O", "9b", 0.0002, 0.6186, 0.1522], ["O", "9b", 0.0206, 0.6443, 0.0376], ["O", "9b", 0.0496, 0.3376, 0.9239]], "relaxed_in": "r²SCAN", "starting_structure": "a calculated one from the Alexandria database"}, "ground_state": {"method": "r²SCAN", "program": "dft", "energy_above_hull_meV_per_atom": 113, "magnetic_order": "none"}, "notes_on_the_results": {"notes": ["The remaining notes are on the crystal's structure and ground state.", "Another structure of this formula, one from the Materials Project in space group Cc, lies 74 meV per atom below the crystal."]}, "run_times": {"this_property": ["r²SCAN DFPT Raman tensors and χ⁽²⁾ with their ground state (16 atoms, 3×3×3 k-mesh, further k-points of its own for the field's response): 1.7 min on 16 vCPUs (Intel Xeon)."]}}